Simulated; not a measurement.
{"formula": "CaAl2O4", "space_group": "P2_1/m", "property": "a calculation that gave no result", "of": {"calculation": "a search for hops in a learned potential", "settings": {"ion": "Ca", "by": "interstitial"}}, "method": {"name": "a search for hops in a learned potential, for the crystal as relaxed in r²SCAN", "program": "UPET 0.3.1, and the DFT code"}, "notes": ["The remaining notes are on the crystal's structure and ground state.", "The gap in r²SCAN is typically 20 to 30% too narrow, by our tests."], "structure": {"cell": {"a": 5.559, "b": 3.761, "c": 7.052, "beta": 101.4}, "sites": [["Ca", "2e", 0.2313, 0.25, 0.4282], ["Al", "2e", 0.3464, 0.25, 0.8712], ["Al", "2e", 0.8442, 0.25, 0.8877], ["O", "2e", 0.0424, 0.25, 0.6969], ["O", "2e", 0.1433, 0.25, 0.0746], ["O", "2e", 0.5568, 0.25, 0.6934], ["O", "2e", 0.6421, 0.25, 0.0715]], "relaxed_in": "r²SCAN", "starting_structure": "a calculated one from the Materials Project"}, "ground_state": {"method": "r²SCAN", "program": "dft", "energy_above_hull_meV_per_atom": 0, "magnetic_order": "none"}, "notes_on_the_results": {"notes": ["No barrier is given for interstitial Ca, since the search in the learned potential failed to reach the saddle of a hop that may decide the barrier, and a second search, in PET-OMat, gave no sound path either. So DFT had no sound path to calculate. The search ran in the learned potential PET-MAD, in a supercell of 56 atoms that repeats every 8.1 Å, with the crystal's lattice held. The interstitial and its saddles were then relaxed again in a cell of 280 atoms (15.1 Å), whose energies are given. The potential has no notion of charge. The interstitial is at (0.72, 0.25, 0.39), with 7 O at 2.19 to 2.45 Å and 2 Al at 2.72 Å. Energies are counted from the interstitial's lowest form. The lowest hops are one in which 2 atoms move together, by 2.28 and 2.27 Å, with its saddle at 0.69 eV; one in which 2 atoms move together, by 2.80 and 2.79 Å, at 0.98 eV; one in which 2 atoms move together, by 2.80 and 2.27 Å, at 1.62 eV; one in which 2 atoms move together, by 2.79 and 2.27 Å, at 1.63 eV. Of 9 candidate hops, 5 were followed to a saddle, and 1 of those proved to be several hops in a row. As the potential relaxes them, without DFT, the hops that it followed to a saddle cross the crystal along b at 0.69 eV, which is at best an upper limit. That figure doesn't count as a value. Halfway along, and roughly relaxed by the potential in the smaller cell, one hop whose saddle wasn't reached lies at 0.15 eV. The search broke down there, so that is no result. Its band had its highest image at 11.94 eV when given up, which is no result either. The search was then repeated with PET-OMat as the potential. As the potential relaxes them, without DFT, the hops that it followed to a saddle cross the crystal along b at 0.70 eV, which is at best an upper limit. That figure doesn't count as a value. Halfway along, and roughly relaxed by the potential in the smaller cell, one hop whose saddle wasn't reached lies at 2.16 eV. The search broke down there, so that is no result. Its band had its highest image at 21.74 eV when given up, which is no result either. Every barrier, place, length and energy here, but the perfect crystal's, comes from structures that the learned potential relaxed and DFT didn't. Fixed settings of the search for hops, unless a run says otherwise: BFGS relaxes the defect's forms to 0.015 eV/Å or for 150 steps, whichever comes first. A band starts with 5 to 9 images between its ends, and has springs of 1 eV/Å² and the improved tangent. FIRE moves it to 0.3 eV/Å or for 25 steps, and then, with its top image climbing and looser limits for the others, to 0.04 eV/Å or for 80 steps. A band that passes a resting place is split there. A top image that hasn't settled is then moved on its own, by BFGS. A hop is given up if its ends relax to other places, if over 0.12 eV/Å is left on its top image, or if an atom jumps over 2.2 Å between images. In a larger cell BFGS relaxes each form and saddle to 0.01 eV/Å or for 110 steps, with a saddle kept from moving along its band. Any band still running 120 minutes into the search is stopped, and so is any relaxation at 180 minutes. Within one search, any second potential only recalculates the energies, with no atom moved, and its figures aren't given here.", "In hindsight, the atoms don't move in step in the hops whose moves are 2.28 and 2.27 Å; and 2.80 and 2.27 Å; and 2.79 and 2.27 Å, though they're said to move together. At the top of each path, at least one of them has under a third of the fastest one's pace, for the length of its move."]}, "run_times": {"this_calculation": ["The learned potential PET-MAD, relaxations and nudged elastic bands for an interstitial's hops (57 atoms, at least 5 paths, minima and saddles relaxed again with 281 atoms): 15 min on 16 vCPUs (Intel Xeon).", "The learned potential PET-OMat, relaxations and nudged elastic bands for an interstitial's hops (57 atoms, at least 6 paths, minima and saddles relaxed again with 281 atoms): 17 min on 16 vCPUs (Intel Xeon).", "Together these used 8.4 vCPU-hours."]}}